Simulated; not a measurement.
{"material": "perovskite BaZrO₃ with 1 Zn for Zr and 2 La for Ba in 8 formula units, in the lowest arrangement found, stress-free", "wanted": "its permittivity, soft modes and gap, as a capacitor's dielectric", "series": ["perovskite BaMO₃ with 1 Zn for M and 2 La for Ba in 8 formula units, in the lowest arrangement found, stress-free: M changes", "perovskite BaZrO₃ with 1 M for Zr and 2 La for Ba in 8 formula units, in the lowest arrangement found, stress-free: M changes", "perovskite BaZrO₃ with 1 Zn for Zr in 8 formula units, made neutral, in the lowest arrangement found, stress-free: what makes it neutral changes", "perovskite AZrO₃ with 1 Zn for Zr and 2 La for A in 8 formula units, in the lowest arrangement found, stress-free: A changes"], "method": "Plane-wave PAW DFT in VASP 6.6.1 (a patched build, r10), at 0 K and without spin, in a neutral periodic cell, Ba₆La₂Zr₇ZnO₂₄. It has a cutoff of 600 eV, mostly the GW potentials, a correction for Pulay stress, and 8 k-points, moved a quarter of a step off Γ. The learned potential PET-MAD relaxed all 3 distinct arrangements of the added and missing atoms. It then searched for distortions from 40 shaken starts, and PBEsol relaxed its lowest 3 minima and went on from the lowest. As the cell repeats, its added La and Zn atoms form endless rows of sites under 4 Å apart. Each functional relaxed the atoms and the lattice itself, and went on downhill wherever a vibration at Γ was unstable, alone or with a strain, whose stiffness was taken from the learned potential. So only distortions with this cell's period were tried. Force constants are by central differences: along all 117 directions in PBEsol, and along the soft and polar ones (22 in r²SCAN+rVV10 and 26 in the LDA) in the others, with PBEsol's between the rest. Optical permittivities and Born charges are by perturbation theory, which VASP doesn't have for meta-GGAs. So each permittivity that is labelled r²SCAN+rVV10 has that functional's structure and forces, but PBEsol's optical part and Born charges on that structure. For fields of 1 MV/cm, the atoms are relaxed at fixed strain under the field's forces on their zero-field Born charges, with the symmetry that the field leaves. Gaps are on a finer mesh through Γ. A hybrid's is for the r²SCAN+rVV10 structure, as PBEsol's gap there plus the hybrid's change from it on a coarse mesh. The dielectric-dependent hybrid is PBE0 with its share of exact exchange set to 1 over PBEsol's mean optical permittivity there. In r²SCAN+rVV10 the force on an atom of Zn has a numerical ripple as it crosses the real-space grid. That was measured by sliding the whole crystal rigidly, at one k-point, and taken off the force constants, though some of it remains in the structure and in the values in a field. ", "definitions": "Permittivities are relative and at fixed strain, for one domain with classical ions at 0 K, and have no part from moving walls, hopping defects or carriers. a, b and c are the conventional axes of the ideal perovskite structure, as this cell deforms them. Where it shears them, values along a, b and c are along the three perpendicular directions that lie nearest to them. A mean is a third of the trace. A numerical range is for every force constant being 0.1 eV/Å² stiffer or softer, and a permittivity is given as over a value where a direction that carries a dipole is too flat to resolve. The permittivity between two fields is the change in electric displacement over the change in field, each applied to the relaxed cell. An axis's soft mode is the lowest transverse vibration that gives at least a tenth of the ions' permittivity along it, or else the one that gives most. Where several give about a tenth, a slight change in the forces can change which that is. A negative frequency is an imaginary one. A polar distortion is one that allows a polarisation which the ions on their ideal sites wouldn't, and may be only a dopant's off-centring. Shifts are from the nearest ideal sites, less the anions' mean shift. Their polarisation has no part from the electrons, and includes that of the atoms that move around a dopant or vacancy, which isn't ferroelectricity. Space groups hold within 0.012 Å, and coordinations are Hoppe's effective ones. A cell's framework is the bonds of the cations on Zr's sites, up to 1.3 times each one's mean length. The cell counts as its phase while it keeps most of the ideal framework's bonds, gains few others, and keeps roughly its shape, so it may be tilted, distorted, or rebuilt around a dopant.", "known_errors": ["Against measurements, where the first method is judged by marks that were set beforehand. In these checks alone, a cell with any polar distortion counts as having a 1/ε of 0, since none of the measured crystals is ferroelectric.", "1/ε of zirconates, hafnates, scandates and like perovskites at room temperature, in r²SCAN+rVV10, PBEsol and the LDA: 22 values are off by a mean 10%, 13% and 11%, or with signs −2.5%, −8% and −2.3% (mark 20%). That passes.", "1/ε between undoped oxides or their axes, in r²SCAN+rVV10, PBEsol and the LDA: 20 changes are off by 23%, 24% and 26% of their mean size (mark 50%); the sign is right in 20, 20 and 20 of 20 (mark 80%). That passes. Scored again afterwards, with each polar cell's own permittivity: 20 changes are off by 24%, 26% and 26% of their mean size; the sign is right in 20, 19 and 20 of 20.", "1/ε with doping or alloying, in rutile, perovskites and MgO, where Al in rutile has only a sign, in r²SCAN+rVV10, PBEsol and the LDA: 7 changes are off by 132%, 122% and 136% of their mean size (mark 50%); the sign is right in 8, 5 and 7 of 10 (mark 80%). That misses. Scored again afterwards, with each polar cell's own permittivity: 7 changes are off by 62%, 72% and 63% of their mean size; the sign is right in 8, 6 and 7 of 10.", "The permittivity in a field has no check against measurements for such oxides.", "Undoped oxides' soft modes at room temperature, in r²SCAN+rVV10, PBEsol and the LDA: 11 values are off by a mean 17%, 27% and 15%, or with signs −14%, −27% and −9% (mark 15%). That misses.", "Undoped oxides' lattice constants at room temperature, in r²SCAN+rVV10, PBEsol and the LDA: 12 values are off by a mean 0.2%, 0.3% and 1.2%, or with signs −0.2%, −0.3% and −1.2% (mark 0.5%). That passes.", "Undoped oxides' optical permittivity, which for the first method is PBEsol's on its structure, in r²SCAN+rVV10, PBEsol and the LDA: 7 values are off by a mean 15%, 16% and 15%, or with signs 15%, 16% and 15% (mark 10%). That misses.", "Undoped oxides' gaps, mostly optical ones, in HSE06, the dielectric-dependent hybrid, r²SCAN+rVV10, PBEsol and the LDA: 18 values are off by a mean 8%, 6%, 29%, 42% and 40%, or with signs −2.6%, 3.0%, −29%, −42% and −40% (mark 10%); 11 changes are off by 38%, 20%, 38%, 48% and 43% of their mean size (mark 50%); the sign is right in 10, 11, 10, 9 and 10 of 11 (mark 80%). That passes.", "A ferroelectric cell's permittivity is that of one frozen domain. So a dopant or strain that makes it more polar can lower it here, and yet raise it at room temperature, by bringing the Curie point nearer. No such permittivity has a check against measurements.", "A finer k-mesh moved a soft mode's force constant by up to 0.1 eV/Å² in rutile, anatase and SrTiO₃, which is about 3% of a permittivity of 100, and 30% of one of 1,000. Equivalent axes can differ by as much. Four cases were repeated whole on finer meshes, which moved their gaps by under 1%.", "In the first 63 repeats in Quantum ESPRESSO, with other potentials, PBEsol's 1/ε differed by a median 3%. Soft crystals differed more: KTaO₃'s permittivity was about 330 here and 2,500 there, and BaO's 109 and 75.", "A doped cell is one arrangement, and not an average over them. So the arrangement, and the cell's shape, can decide the sign of a change, and of a trend with the share.", "The learned potential slightly favours polar forms. Of the first 135 cells that were searched again from another seed, two ended lower, by 1 and 4 meV per formula unit. "], "doubts": ["Some of these results are doubtful; see the notes after them."], "static_permittivity_along_a_b_c": {"r²SCAN+rVV10": [41.6, 38.8, 46.8], "PBEsol": [44.6, 42.2, 46.4], "LDA": [39.8, 37.2, 44.2]}, "mean_static_permittivity": {"r²SCAN+rVV10": 42.4, "PBEsol": 44.4, "LDA": 40.4}, "principal_static_permittivities": {"r²SCAN+rVV10": [38.0, 39.7, 49.5], "PBEsol": [41.6, 42.3, 49.3], "LDA": [36.3, 37.5, 47.3]}, "optical_permittivity_along_a_b_c": {"PBEsol on the r²SCAN+rVV10 structure": [5.0, 4.96, 5.02], "PBEsol": [4.99, 4.96, 5.02], "LDA": [5.0, 4.95, 5.02]}, "along c (the most polarisable axis in PBEsol)": {"static_permittivity's_numerical_range": {"r²SCAN+rVV10": [44.1, 51.4], "PBEsol": [44.4, 49.0], "LDA": [41.9, 47.7]}, "permittivity_between_fields_of_±1_MV_per_cm": {"r²SCAN+rVV10": 47.7, "PBEsol": 47.1, "LDA": 44.6}, "polarisation_gained_in_each_field_uC_per_cm2": {"r²SCAN+rVV10": [3.89, 4.38], "PBEsol": [3.93, 4.23], "LDA": [3.66, 4.06]}, "energy_stored_in_each_field_J_per_cm3": {"r²SCAN+rVV10": [1.92, 2.23], "PBEsol": [1.95, 2.15], "LDA": [1.8, 2.07]}}, "soft_mode_along_a_b_c_per_cm": {"r²SCAN+rVV10": [212, 205, 57], "PBEsol": [110, 196, 135], "LDA": [212, 203, 196]}, "its_share_of_the_ions'_permittivity": {"r²SCAN+rVV10": [0.18, 0.13, 0.09], "PBEsol": [0.11, 0.15, 0.11], "LDA": [0.09, 0.12, 0.13]}, "the_cell's_lowest_and_highest_optical_vibration_per_cm": {"PBEsol": [53, 770]}, "gap_eV": {"r²SCAN+rVV10": 3.24, "PBEsol": 2.78, "LDA": 2.67, "HSE06": 4.44, "dielectric-dependent hybrid": 4.71}, "dielectric-dependent_hybrid's_share_of_exact_exchange": 0.2, "space_group": {"r²SCAN+rVV10": "P1, with a polar distortion", "PBEsol": "P1, with a polar distortion", "LDA": "P1, with a polar distortion"}, "a_b_c_A": {"r²SCAN+rVV10": [4.162, 4.145, 4.156], "PBEsol": [4.148, 4.129, 4.144], "LDA": [4.114, 4.095, 4.11]}, "angles_deg": {"r²SCAN+rVV10": [90.0, 89.9, 89.9], "PBEsol": [90.0, 90.0, 89.9], "LDA": [90.0, 89.9, 89.9]}, "volume_per_formula_unit_A3": {"r²SCAN+rVV10": 71.7, "PBEsol": 70.98, "LDA": 69.24}, "mean_polar_shift_of_Zr_along_a_b_c_A": {"r²SCAN+rVV10": [-0.024, -0.01, 0.008], "PBEsol": [-0.03, -0.01, 0.013], "LDA": [-0.027, -0.007, 0.011]}, "polarisation_of_the_ions'_shifts_by_formal_charges_uC_per_cm2": {"r²SCAN+rVV10": 6.4, "PBEsol": 7.9, "LDA": 7.0}, "mean_angle_at_the_anions_that_join_octahedra_deg": {"r²SCAN+rVV10": 163.4, "PBEsol": 161.8, "LDA": 161.7}, "what_explains_them_in_r²SCAN+rVV10": {"by_element": {"Ba": {"mean_bond_A": 2.889, "shortest_bond_A": 2.637, "coordination": 10.2, "largest_shift_A": 0.14, "mean_PBEsol_born_charge_along_a_b_c_e": [2.79, 2.73, 2.78]}, "La": {"mean_bond_A": 2.643, "shortest_bond_A": 2.457, "coordination": 8.3, "largest_shift_A": 0.35, "mean_PBEsol_born_charge_along_a_b_c_e": [4.17, 3.98, 4.41]}, "Zr": {"mean_bond_A": 2.096, "shortest_bond_A": 2.037, "coordination": 6.0, "largest_shift_A": 0.06, "mean_PBEsol_born_charge_along_a_b_c_e": [5.86, 5.82, 5.82]}, "Zn": {"mean_bond_A": 2.124, "shortest_bond_A": 2.098, "coordination": 6.0, "largest_shift_A": 0.05, "mean_PBEsol_born_charge_along_a_b_c_e": [2.64, 2.74, 2.66]}, "O": {"largest_shift_A": 0.56, "mean_PBEsol_born_charge_along_a_b_c_e": [-2.86, -2.83, -2.87]}}, "framework's_bonds": {"ideal": 48, "lost": 0, "new": 0}, "valence_edge": {"over_the_mean_potential_at_the_oxygen_cores_eV": 122.42, "elements'_shares": {"O": 0.75, "Zn": 0.21}}, "conduction_edge": {"over_the_mean_potential_at_the_oxygen_cores_eV": 125.66, "elements'_shares": {"Zr": 0.84, "La": 0.06, "O": 0.06}}}, "changes": {"from": "perovskite BaZrO₃, stress-free", "1000 over the mean static permittivity": {"r²SCAN+rVV10": 3.0, "PBEsol": 4.5, "LDA": 4.3, "methods_agree_on_the_sign": "yes"}, "the permittivity between fields of ±1 MV/cm along the most polarisable axis": {"r²SCAN+rVV10": -0.7, "PBEsol": -9.1, "LDA": -5.2, "methods_agree_on_the_sign": "too close to tell"}, "the gap, in eV": {"r²SCAN+rVV10": -0.5, "PBEsol": -0.47, "LDA": -0.61, "HSE06": -0.31, "dielectric-dependent hybrid": -0.36, "methods_agree_on_the_sign": "yes"}}, "r²SCAN+rVV10_structure": {"cell_A": [[8.324, 0.007, 0.007], [0.007, 8.29, 0.0], [0.007, 0.0, 8.312]], "fractional_positions": {"Ba": "0.9963 0.0056 0.9910; 0.9948 0.0045 0.4962; 0.5052 0.0073 0.9931; 0.5129 0.0080 0.5061; 0.5005 0.4941 0.9954; 0.5033 0.4938 0.5146", "La": "0.9797 0.4857 0.9895; 0.9745 0.4850 0.5276", "Zr": "0.2460 0.2520 0.2490; 0.2508 0.2500 0.7498; 0.2457 0.7476 0.2487; 0.2475 0.7474 0.7502; 0.7510 0.2515 0.2507; 0.7526 0.7475 0.2513; 0.7490 0.7510 0.7521", "Zn": "0.7469 0.2485 0.7517", "O": "0.2556 0.2210 0.9994; 0.0017 0.2225 0.2359; 0.2748 0.0010 0.2831; 0.2219 0.2947 0.4986; 0.0042 0.2948 0.7648; 0.2265 0.9991 0.7189; 0.2672 0.7830 0.9984; 0.0007 0.7841 0.2290; 0.2085 0.5001 0.1982; 0.2172 0.7050 0.4994; 0.0006 0.7099 0.7749; 0.2651 0.5008 0.7837; 0.7576 0.2828 0.0048; 0.4995 0.2799 0.2593; 0.7258 0.9997 0.2407; 0.7744 0.2538 0.4965; 0.4950 0.2371 0.7392; 0.7676 0.9964 0.7604; 0.7456 0.7200 0.0021; 0.5015 0.7185 0.2663; 0.8060 0.5010 0.2665; 0.7800 0.7499 0.5005; 0.4991 0.7621 0.7322; 0.7475 0.5030 0.7302"}}, "notes_on_the_results": {"doubts": ["In r²SCAN+rVV10, PBEsol and the LDA the cell is polar, so its permittivity may be a frozen ferroelectric's, and far from that at room temperature."]}, "run_times": ["a search with the learned potential PET-MAD (40 atoms): 178 s on 16 vCPUs (Intel Xeon).", "PBEsol relaxation in VASP, 4 runs (40 atoms): 324 to 913 s each on 32 vCPUs (AMD EPYC, Intel Xeon).", "PBEsol forces on displaced atoms in VASP, 13 runs (40 atoms): 1,545 to 2,682 s each on 32 vCPUs (AMD EPYC, Intel Xeon).", "r²SCAN+rVV10 relaxation in VASP, 2 runs (40 atoms): 1,360 to 1,872 s each on 32 vCPUs (AMD EPYC).", "PBEsol permittivity and Born charges by perturbation theory in VASP, 2 runs (40 atoms): 2,121 to 7,169 s each on 32 vCPUs (AMD EPYC, Intel Xeon).", "r²SCAN+rVV10 forces on displaced atoms in VASP, 10 runs (40 atoms): 1,234 to 5,838 s each on 32 vCPUs (AMD EPYC, Intel Xeon).", "r²SCAN+rVV10 forces on a crystal that slides across the grid in VASP, 2 runs (40 atoms): 1,063 to 3,458 s each on 16 vCPUs (AMD EPYC, Intel Xeon).", "r²SCAN+rVV10 relaxation under constant forces in VASP, 4 runs (40 atoms): 1,068 to 2,161 s each on 32 vCPUs (AMD EPYC, Intel Xeon).", "r²SCAN+rVV10 levels on a fine mesh in VASP (40 atoms): 2,029 s on 32 vCPUs (AMD EPYC).", "PBEsol relaxation under constant forces in VASP, 2 runs (40 atoms): 485 to 964 s each on 32 vCPUs (AMD EPYC).", "PBEsol levels on a fine mesh in VASP, 2 runs (40 atoms): 401 to 1,092 s each on 32 vCPUs (AMD EPYC, Intel Xeon).", "LDA relaxation in VASP (40 atoms): 713 s on 32 vCPUs (AMD EPYC).", "LDA forces on displaced atoms in VASP, 6 runs (40 atoms): 616 to 1,456 s each on 32 vCPUs (AMD EPYC, Intel Xeon).", "LDA permittivity and Born charges by perturbation theory in VASP (40 atoms): 2,406 s on 32 vCPUs (AMD EPYC).", "LDA relaxation under constant forces in VASP, 2 runs (40 atoms): 501 to 520 s each on 32 vCPUs (AMD EPYC).", "LDA levels on a fine mesh in VASP (40 atoms): 621 s on 32 vCPUs (AMD EPYC).", "HSE06 single point in VASP (40 atoms): 1,094 s on 32 vCPUs (Intel Xeon).", "dielectric-dependent hybrid single point in VASP (40 atoms): 1,223 s on 32 vCPUs (AMD EPYC)."]}